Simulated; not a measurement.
{"formula": "Sr2P3", "space_group": "Pnna", "property": "relaxed structure and formation energy", "method": {"name": "r²SCAN", "program": "dft", "known_error": "On compounds other than oxides and halides in our tests, it missed measured formation enthalpies by 0.06 eV per atom and volumes by 1.6% on average. Its competing phases and elements may have used any of our builds. Put on one zero, their energies agreed within 0.13 meV per atom in nine of ten, but about one magnetic run in fifty ended in another state."}, "notes": ["A learned potential took the relaxation's first steps, and DFT finished it. No distortion of lower symmetry was looked for, except any that an order of spins or orbitals brings, so the crystal may be unstable against one.", "The hull is built from a list of measured and predicted phases of these elements, in the same method. Most of those were relaxed by a learned potential and then loosely by DFT, which in a few left the potential's cell as it was.", "The states at the Fermi level are averaged over about 0.1 eV.", "A label such as Sr1 counts that element's sites, in the structure's order.", "The formation energy is relative to fcc Sr (ferromagnetic in r²SCAN, unlike the real metal; the moments lower that metal by about 8 meV per Sr atom) and black P (measured enthalpies usually start from red P or else from white P, which lies higher)."], "structure": {"cell": {"a": 13.704, "b": 5.99, "c": 5.995}, "sites": [["Sr", "4c", 0.25, 0, 0.0078], ["Sr", "4d", -0.0011, 0.25, 0.25], ["P", "4d", 0.4066, 0.25, 0.25], ["P", "8e", 0.1702, 0.0202, 0.5192]], "relaxed_in": "r²SCAN", "before_relaxation": {"source": "a guess, made by putting other elements into another crystal's structure, and relaxing or resizing it with learned potentials", "space_group": "Pnna", "cell": {"a": 13.768, "b": 5.989, "c": 5.98}, "sites": [["Sr", "4c", 0.25, 0, 0.0078], ["Sr", "4d", 0.0001, 0.25, 0.25], ["P", "4d", 0.4108, 0.25, 0.25], ["P", "8e", 0.1715, 0.0148, 0.5152]]}}, "values": {"formation_energy_eV_per_atom": -0.958, "energy_above_hull_meV_per_atom": 132, "cohesive_energy_eV_per_atom": 3.71, "band_gap_eV": 0.0, "states_at_fermi_level_per_eV_per_atom": 0.3, "unenhanced_sommerfeld_coefficient_mJ_per_K2_per_mol_of_atoms": 0.7, "density_g_per_cm3": 3.62, "volume_Å3_per_atom": 24.61, "magnetic_order": "none", "dimensions_of_bonding": 3, "is_polar": false, "nearest_neighbours_Å": {"P–P": 2.2, "Sr–P": 2.99}, "neighbours": {"Sr1": "10 P at 2.99 to 3.31 Å", "Sr2": "8 P at 3.15 to 3.26 Å", "P1": "2 P at 2.52 Å (130° apart) and 6 Sr (2 at 2.99, 2 at 3.25 and 2 at 3.26 Å)", "P2": "2 P at 2.20 and 2.52 Å (110° apart) and 6 Sr at 3.08 to 3.31 Å"}, "lowest_mixture_of_other_formulas": [{"formula": "Sr3P4", "space_group": "Fdd2", "share_of_atoms": 0.7, "formation_energy_eV_per_atom": -1.147, "structure_is_from": "the Materials Project"}, {"formula": "SrP2", "space_group": "P2_1/c", "share_of_atoms": 0.3, "formation_energy_eV_per_atom": -0.955, "structure_is_from": "the Materials Project"}], "energy_above_that_mixture_meV_per_atom": 132}, "notes_on_the_results": {"notes": ["Through its 10 P, Sr1 shares faces with 8 Sr, edges with 8 Sr, and corners with 4 Sr. Through its 8 P, Sr2 shares faces with 6 Sr, edges with 6 Sr, and corners with 8 Sr.", "Another structure of this formula, one built by analogy with a form of Sr₂Sb₃, in space group P2_1/c, lies 99 meV per atom below the crystal. That structure has a formation energy of −1.057 eV per atom and 24.9 Å³ per atom, and is listed with 40 atoms in its primitive cell. On its own mesh of k-points, that structure's gap is 1.4 eV in r²SCAN.", "The relaxed crystal is itself among the listed phases, one built by analogy with a form of Sr₂Bi₃.", "No moments survive from a start with parallel spins.", "Its electrons could fill whole bands, but these overlap the next by at least 1.41 eV."]}, "run_times": {"relaxation_and_ground_state": ["The learned potential PET-MAD, first guess at the structure, which DFT may not use (20 atoms): 9 s on 4 vCPUs (Intel Xeon).", "r²SCAN single point, 2 runs (20 atoms): 21 s (72 k-points, light settings) and 26 s (18 k-points, spin-polarised) on 4 vCPUs (AMD EPYC).", "r²SCAN single point, 2 runs (20 atoms): 12 s (196 k-points) and 13 s (72 k-points, spin-polarised, light settings) on 16 vCPUs (AMD EPYC).", "r²SCAN relaxation (20 atoms, 80 k-points, 7 steps): 18 s on 16 vCPUs (AMD EPYC).", "r²SCAN single point with band energies (20 atoms, 100 k-points, bands at 106 k-points): 24 s on 16 vCPUs (AMD EPYC).", "Together these used 22 vCPU-minutes."]}}